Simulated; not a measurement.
{"formula": "PdPt2Ga6", "space_group": "P-3m1", "property": "relaxed structure and formation energy", "method": {"name": "r²SCAN", "program": "dft", "known_error": "On alloys and other crystals with few anions or none in our tests, it missed measured formation enthalpies by 0.05 eV per atom and volumes by 1.5% on average. Its competing phases and elements may have used any of our builds. Put on one zero, their energies agreed within 0.13 meV per atom in nine of ten, but about one magnetic run in fifty ended in another state."}, "notes": ["A learned potential took the relaxation's first steps, and DFT finished it. No distortion of lower symmetry was looked for, except any that an order of spins or orbitals brings, so the crystal may be unstable against one.", "The values with spin–orbit coupling rest on a further run, with no atom moved. All the others leave it out.", "The hull is built from a list of measured and predicted phases of these elements, in the same method. Most of those were relaxed by a learned potential and then loosely by DFT, which in a few left the potential's cell as it was.", "In our tests the cohesive energies of 22 transition metals missed by 0.4 eV per atom on average, and a compound carries its elements' errors in proportion.", "The states at the Fermi level are averaged over about 0.1 eV.", "A label such as Ga1 counts that element's sites, in the structure's order.", "The formation energy is relative to fcc Pd (ferromagnetic in r²SCAN, unlike the real metal; the moments lower that metal by about 10 meV per Pd atom), fcc Pt and α-Ga.", "Our list of phases has no other structure of this formula, so none was compared."], "values": {"formation_energy_eV_per_atom": -0.564, "energy_above_hull_meV_per_atom": 8, "cohesive_energy_eV_per_atom": 4.18, "band_gap_eV": 0.0, "states_at_fermi_level_per_eV_per_atom": 0.35, "unenhanced_sommerfeld_coefficient_mJ_per_K2_per_mol_of_atoms": 0.82, "density_g_per_cm3": 9.72, "volume_Å3_per_atom": 17.36, "magnetic_order": "none", "formation_energy_with_spin_orbit_eV_per_atom": -0.557, "band_gap_with_spin_orbit_eV": 0.0, "states_at_fermi_level_with_spin_orbit_per_eV_per_atom": 0.35, "dimensions_of_bonding": 3, "is_polar": false, "nearest_neighbours_Å": {"Pd–Ga": 2.56, "Pt–Ga": 2.56}, "neighbours": {"Pd": "8 Ga (6 at 2.56 and 2 at 2.57 Å) [cube]", "Pt": "8 Ga (3 at 2.56, 4 at 2.57 and 1 at 2.58 Å) [cube]", "Ga1": "3 Pt at 2.56 Å, 1 Pd at 2.57 Å and 6 Ga (3 at 2.95 and 3 at 2.99 Å)", "Ga2": "3 Pd at 2.56 Å, 1 Pt at 2.57 Å and 6 Ga (3 at 2.95 and 3 at 2.97 Å)", "Ga3": "4 Pt (3 at 2.57 and 1 at 2.58 Å) and 6 Ga (3 at 2.94 and 3 at 2.99 Å)"}, "lowest_mixture_of_other_formulas": [{"formula": "PtGa2", "space_group": "Fm-3m", "share_of_atoms": 0.667, "formation_energy_eV_per_atom": -0.63, "structure_is_from": "the Materials Project"}, {"formula": "Pd3Ga7", "space_group": "Im-3m", "share_of_atoms": 0.222, "formation_energy_eV_per_atom": -0.418, "structure_is_from": "the Materials Project"}, {"formula": "Pd2Ga3", "space_group": "P-3m1", "share_of_atoms": 0.111, "formation_energy_eV_per_atom": -0.538, "structure_is_by_analogy": true}], "energy_above_that_mixture_meV_per_atom": 8}, "structure": {"cell": {"a": 4.179, "c": 10.334}, "sites": [["Pd", "1a", 0, 0, 0], ["Pt", "2d", "1/3", "2/3", 0.332], ["Ga", "2c", 0, 0, 0.2486], ["Ga", "2d", "1/3", "2/3", 0.0835], ["Ga", "2d", "1/3", "2/3", 0.5812]], "relaxed_in": "r²SCAN", "before_relaxation": {"source": "a calculated one from the Alexandria database", "space_group": "P-3m1", "cell": {"a": 4.29, "c": 10.161}, "sites": [["Pd", "1a", 0, 0, 0], ["Pt", "2d", "1/3", "2/3", 0.3318], ["Ga", "2c", 0, 0, 0.2546], ["Ga", "2d", "1/3", "2/3", 0.0772], ["Ga", "2d", "1/3", "2/3", 0.5863]]}}, "notes_on_the_results": {"notes": ["The relaxed crystal is itself among the listed phases, one from Alexandria.", "No lower state came from starting with parallel or opposed spins."]}, "run_times": {"relaxation_and_ground_state": ["The learned potential PET-MAD, first guess at the structure, which DFT may not use (9 atoms): 14 s on 4 vCPUs (AMD EPYC).", "r²SCAN single point, 8 runs (9 atoms): from 7 s (243 k-points, light settings) to 17 s (243 k-points, spin-polarised, light settings) on 4 vCPUs (AMD EPYC), summing to 94 s.", "r²SCAN single point, 4 runs (18 atoms, 144 k-points, spin-polarised, light settings): 10 to 20 s each on 16 vCPUs (AMD EPYC), summing to 59 s.", "r²SCAN relaxation (9 atoms, 243 k-points, 7 steps): 7 s on 16 vCPUs (AMD EPYC).", "r²SCAN single point with band energies (9 atoms, 400 k-points, bands at 192 k-points): 10 s on 16 vCPUs (AMD EPYC).", "r²SCAN single point with density of states (9 atoms, 144 k-points, 1,152-point k-mesh for the density of states): 21 s on 4 vCPUs (AMD EPYC).", "r²SCAN+SOC single point with density of states (9 atoms, 144 k-points, 1,152-point k-mesh for the density of states): 25 s on 16 vCPUs (AMD EPYC).", "Together these used 36 vCPU-minutes."]}}